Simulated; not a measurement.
{"formula": "Li2MgHgI6", "space_group": "R3", "property": "relaxed structure and formation energy", "method": {"name": "r²SCAN+rVV10", "program": "our DFT code"}, "notes": ["The values with spin–orbit coupling rest on a further run, with no atom moved. All the others leave it out. In our tests on six compounds, our DFT code and VASP differed by 0.01 eV per atom on average in the coupling's effect on the formation energy.", "The hull is built from a list of measured and predicted phases of these elements, in the same method. Most of those were relaxed by a learned potential and then loosely by DFT, which in a few left the potential's cell as it was.", "A label such as Li1 counts that element's sites, in the structure's order.", "The formation energy is relative to bcc Li, hcp Mg, solid Hg and solid I₂.", "Our list of phases has no other structure of this formula, so none was compared.", "The gap of a halide in r²SCAN+rVV10 is typically 25 to 35% too narrow, by our tests.", "With spin–orbit coupling a gap in r²SCAN+rVV10 is usually too narrow, so it needn't be nearer the real one than the gap without."], "values": {"formation_energy_eV_per_atom": -0.977, "energy_above_hull_meV_per_atom": 35, "cohesive_energy_eV_per_atom": 2.43, "band_gap_eV": 2.14, "gap_is_direct": true, "least_direct_gap_eV": 2.14, "density_g_per_cm3": 5.04, "volume_Å3_per_atom": 32.93, "magnetic_order": "none", "formation_energy_with_spin_orbit_eV_per_atom": -0.965, "band_gap_with_spin_orbit_eV": 1.87, "least_direct_gap_with_spin_orbit_eV": 1.87, "dimensions_of_bonding": 3, "is_polar": true, "nearest_neighbours_Å": {"Hg–I": 2.75, "Li–I": 2.78, "Mg–I": 2.81}, "neighbours": {"Li1": "6 I (3 at 2.80 and 3 at 3.17 Å) [LiI₆ octahedron, uneven bonds, angles 83 to 99°]", "Li2": "6 I (3 at 2.78 and 3 at 3.24 Å) [LiI₆ octahedron, uneven bonds, angles 76 to 103°]", "Mg": "6 I (3 at 2.81 and 3 at 3.09 Å) [MgI₆ octahedron, angles 80 to 99°]", "Hg": "3 I at 2.75 Å [HgI₃ trigonal plane]", "I1": "2 Li at 2.78 and 2.80 Å and 1 Mg at 2.81 Å", "I2": "1 Hg at 2.75 Å, 1 Mg at 3.09 Å and 2 Li at 3.17 and 3.24 Å"}, "lowest_mixture_of_other_formulas": [{"formula": "Li2MgI4", "space_group": "Cmmm", "share_of_atoms": 0.7, "formation_energy_eV_per_atom": -1.304, "structure_is_by_analogy": true}, {"formula": "HgI2", "space_group": "Cmc2_1", "share_of_atoms": 0.3, "formation_energy_eV_per_atom": -0.332, "structure_is_from": "the Materials Project"}], "energy_above_that_mixture_meV_per_atom": 35}, "structure": {"cell": {"a": 7.457, "c": 20.516}, "sites": [["Li", "3a", 0, 0, 0], ["Li", "3a", 0, 0, 0.4567], ["Mg", "3a", 0, 0, 0.6677], ["Hg", "3a", 0, 0, 0.2445], ["I", "9b", -0.0019, 0.6606, 0.3993], ["I", "9b", 0.0114, 0.3728, 0.2341]], "relaxed_in": "r²SCAN+rVV10", "before_relaxation": {"source": "a calculated one from the Alexandria database", "space_group": "R3", "cell": {"a": 7.584, "c": 21.467}, "sites": [["Li", "3a", 0, 0, 0], ["Li", "3a", 0, 0, 0.4411], ["Mg", "3a", 0, 0, 0.6648], ["Hg", "3a", 0, 0, 0.2432], ["I", "9b", 0.0012, 0.6569, 0.3964], ["I", "9b", 0.0166, 0.3741, 0.2354]]}}, "notes_on_the_results": {"notes": ["DFT reaches this structure both by itself and after a learned potential has taken the relaxation's first steps. No distortion of lower symmetry was looked for, except any that an order of spins or orbitals brings, so the crystal may be unstable against one.", "Through its 6 I, Li1 shares edges with 3 Mg, and corners with 6 Li (Li–I–Li 127 to 144°) and 3 Hg. Through its 6 I, Li2 shares a face with 1 Mg, and corners with 6 Li (Li–I–Li 127 to 144°), 3 Mg and 3 Hg. Through its 6 I, Mg shares a face with 1 Li, edges with 3 Li, and corners with 3 Li and 3 Hg. Through its 3 I, Hg shares corners with 6 Li and 3 Mg.", "The crystal's strongest bonds, judged by their lengths, formed layers before its relaxation, and now form a three-dimensional network. A bond that joins them, Li–I, has shortened from 3.59 to 3.24 Å.", "No moments survive from a start with parallel spins.", "The band gap is direct, at Γ."], "on_the_method": {"known_error": "On compounds with a large volume per atom in our tests, it missed measured formation enthalpies by 0.06 eV per atom and volumes by 1.7% on average. Its competing phases and elements may have used any of our builds. Put on one zero, their energies agreed within 0.13 meV per atom in nine of ten, but about one magnetic run in fifty ended in another state."}}, "run_times": {"relaxation_and_ground_state": ["The learned potential PET-MAD, first guess at the structure, which DFT may not use (10 atoms): 15 s on 4 vCPUs (AMD EPYC).", "Our DFT code, r²SCAN+rVV10 single point, 3 runs (10 atoms): from 10 s (25 k-points) to 27 s (3×3×3 k-mesh, spin-polarised) on 4 vCPUs (Intel Xeon), summing to 62 s.", "Our DFT code, r²SCAN+rVV10 relaxation, 3 runs (10 atoms): from 13 s (25 k-points, 3 steps) to 45 s (3×3×3 k-mesh, 9 steps) on 4 vCPUs (Intel Xeon), summing to 78 s.", "Our DFT code, r²SCAN+rVV10 relaxation (10 atoms, 5×5×5 k-mesh, 2 steps): 5 s on 16 vCPUs (AMD EPYC).", "Our DFT code, r²SCAN+rVV10 single point with band energies (10 atoms, 3×3×3 k-mesh, bands at 50 k-points): 6 s on 16 vCPUs (AMD EPYC).", "Our DFT code, r²SCAN+rVV10 single point with band energies (10 atoms, 3×3×3 k-mesh, bands at 3 k-points): 17 s on 4 vCPUs (Intel Xeon).", "Our DFT code, r²SCAN+rVV10+SOC single point with band energies, 2 runs (10 atoms, 25 k-points): 12 s (bands at 9 k-points) and 19 s (with a search for the band edges over many further k-points) on 16 vCPUs (Intel Xeon).", "Together these used 23 vCPU-minutes."]}}